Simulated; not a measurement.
{"formula": "In2Se", "space_group": "I4_1/amd", "property": "orbital make-up of the electronic states", "method": {"name": "r²SCAN+rVV10, with Löwdin's projections of the states", "program": "our DFT code", "known_error": "In our tests on 61 crystals, our DFT code and VASP agreed within 0.05 eV on a centre and 1 point on a share nine times in ten, but another choice of orbitals often changes a share by 10 to 60% of itself, and typically moves a centre by 0.1 eV, or by 0.3 for an early metal's d and 0.7 for a metal's p."}, "notes": ["Our DFT code projects the states on free atoms' orbitals, made orthogonal by Löwdin's method, and our own script averages over energy, so counts and shares are approximate.", "A shell's centre is the mean energy of the middle 80% of its filled states, over all its element's atoms, and its marks are the means around their 10% and 90% points. Its count includes its share of the bonds, so a formally empty shell has one too.", "Energies are from the Fermi level, and states are counted down to −17 eV. A shell may have gaps between its marks, so its centre is a mean and needn't be a level. Weight in a distant band can pull a mark far out, and the centre too.", "Densities of states are of both spins, and are converged to about 5%, except beside narrow peaks and in dips. Those at the Fermi level are averaged over about 0.1 eV, so beside a steep edge they take in its tail.", "The rest of the states lies in shells that aren't named, such as most elements' outer s, or in no orbital, as between the atoms.", "These states are calculated without spin–orbit coupling, which would split In 5p and Se 4p."], "caution": "The crystal's structure or ground state is in some doubt; see the notes after the results.", "values": {"filled_shells": {"In 5s": {"electrons_per_atom": 1.2, "centre_eV": -4.68, "lower_mark_eV": -7.9, "upper_mark_eV": -1.0}, "In 5p": {"electrons_per_atom": 1.6, "centre_eV": null, "lower_mark_eV": null, "upper_mark_eV": -0.5}, "Se 4p": {"electrons_per_atom": 4.5, "centre_eV": -3.0, "lower_mark_eV": -5.9, "upper_mark_eV": -0.8}}, "states_at_the_fermi_level_per_eV_per_atom": 0.22, "mean_states_per_eV_per_atom_in_ranges_from_the_fermi_level": {"−1.5 to 0 eV": 0.49, "−0.3 to 0 eV": 0.31, "0 to 0.3 eV": 0.12, "0 to 1.5 eV": 0.2}, "shares_at_the_fermi_level_percent": {"In 5p": 42, "Se 4p": 34, "In 5s": 22, "the rest": 3}, "states_at_the_fermi_level_per_eV_per_atom_of_its_element": {"In 5s": 0.073, "In 5p": 0.14, "Se 4p": 0.23}}, "structure": {"origin_choice": 2, "cell": {"a": 5.745, "c": 8.971}, "sites": [["In", "8e", 0, 0.25, 0.1969], ["Se", "4a", 0, 0.75, 0.125]], "relaxed_in": "r²SCAN+rVV10", "starting_structure": "a calculated one from the Alexandria database"}, "ground_state": {"method": "r²SCAN+rVV10", "program": "our DFT code", "energy_above_hull_meV_per_atom": 59, "magnetic_order": "none"}, "notes_on_the_results": {"notes": ["Part of In 5p lies far down, among the s bands, which pull its lower mark down to −11.2 eV, and can pull its centre too, which comes out at −3.79 eV, so neither is given as a value.", "Within 1.5 eV of the Fermi level the density of states, per eV and atom and averaged over about 0.1 eV, is highest (0.83) at −0.50 eV. It stays above half of that from −1.08 to −0.28 eV. Within 1.5 eV of the Fermi level it is lowest (0.095) at +0.20 eV.", "The remaining notes are on the crystal's structure and ground state.", "The crystal's relaxation moved far from the starting structure.", "The crystal's relaxation began in space group Pnma with 12 atoms in the primitive cell, and ended within 0.03 Å of the higher symmetry of space group I4_1/amd.", "Another structure of this formula, one from Alexandria in space group P-3m1, lies 10 meV per atom below the crystal."]}, "run_times": {"this_property": ["Our DFT code, r²SCAN+rVV10 single point with density of states (6 atoms, 8×8×8 k-mesh, 15×15×15 k-mesh for the density of states): 8 s on 16 vCPUs (AMD EPYC)."]}}